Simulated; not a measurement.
{"formula": "BiCoO3", "space_group": "Pnma", "property": "refractive index and optical absorption", "method": {"name": "r²SCAN+U by independent particles, moved to HSE06's gap, without excitons, local fields, phonons or spin–orbit coupling", "program": "dft", "known_error": "We have no test on magnets, and in our tests on 54 other crystals with direct gaps over 1.2 eV, it missed the refractive index measured below the gap by 3% on average."}, "notes": ["In a magnet one shift for all transitions is crude, and those within an ion's own shell, which colour many such crystals, are missing. If p, d or f levels of Bi form a band edge, spin–orbit coupling mixes them, which can brighten a weak or forbidden transition, though not one that parity forbids, and can shrink the spread between polarisations.", "Spin–orbit coupling, which is left out, narrows the band gap by an estimated 0.07 eV, and may move the onsets by as much.", "The onsets share the error of HSE06's gap. In our tests on 44 magnetic insulators of 3d metals, HSE06 missed the measured gap, mostly an edge of absorption, by 0.7 eV on average, and was usually too wide.", "Coordinates of k are in the reciprocal axes of the conventional cell.", "The remaining notes are on the crystal's structure and ground state.", "In our tests on oxides, the gap in r²SCAN with a U missed measured ones by 0.5 eV on average, and was about as often too wide as too narrow.", "r²SCAN+U can choose the wrong magnetic order, or give one to a crystal that really has none."], "caution": "The crystal's structure or ground state is in some doubt; see the notes after the results.", "structure": {"cell": {"a": 5.529, "b": 7.914, "c": 5.389}, "sites": [["Bi", "4c", 0.0486, 0.25, 0.4982], ["Co", "4a", 0, 0, 0], ["O", "4c", 0.4695, 0.25, 0.5957], ["O", "8d", 0.2078, 0.5405, 0.6813]], "relaxed_in": "r²SCAN+U (U = 2.3 eV on Co)", "starting_structure": "a calculated one from the Materials Project"}, "values": {"refractive_index_at_long_wavelengths": 2.79, "electronic_permittivity": 7.78, "refractive_index_at_589_nm": 3.45, "refractive_index_at_589_nm_by_polarisation": {"along a": 3.93, "along b": 3.24, "along c": 3.11}, "birefringence_at_long_wavelengths": 0.269, "birefringence_at_589_nm": 0.819, "abbe_number": null, "onset_of_direct_absorption_at_1_per_μm_eV": 2.05, "onset_above_band_gap_eV": 0.03, "onset_of_direct_absorption_at_10_per_μm_eV": 2.31, "direct_absorption_at_589_nm_per_μm": 2.6, "efficiency_of_an_ideal_solar_cell_0.5_μm_thick_by_direct_absorption_percent": 21.2}, "ground_state": {"method": "r²SCAN+U", "program": "dft", "energy_above_hull_meV_per_atom": 102, "magnetic_order": "antiferromagnetic", "kind_of_order_is_decided_in_this_method": false}, "notes_on_the_results": {"notes": ["Every transition is moved up by 0.91 eV, which makes the least direct gap 2.04 eV, as in HSE06. That is also its band gap, to within 0.02 eV.", "The transition across r²SCAN+U's least direct gap, at the zone-boundary point k = (0, 0.5, 0.5), is weak: its Kane energy 2|p|²/m is 0.14 eV, as a mean over polarisations (0.28 along a, 0.04 along b and 0.11 along c). That is summed over the 2 transitions within about 0.03 eV of the lowest. The first transition at that point whose mean Kane energy is 1 eV or more lies 1.79 eV higher.", "Some polarisation reaches 1 per μm at 2.04 eV, and at 2.16 eV all of them do, a spread of 0.12 eV. By axis, it is first reached at 2.04 eV along a, 2.12 eV along b and 2.16 eV along c.", "Up to 9 eV, the mean ε₂, smoothed, has peaks of 6.8 at 2.5 eV, 6.7 at 4.1 eV, 8.4 at 5.3 eV and 8.6 at 6.8 eV.", "Light of 589 nm lies above the direct gap, so the index there is the real part of a complex one, which we haven't tested and which can change fast with the wavelength. The mean index doesn't rise from 656 nm to 486, where it is 3.16 and 3.14, so it has no Abbe number.", "Sunlight (AM1.5G) offers 14.0 mA/cm² above the band gap of 2.02 eV, of which a film 500 nm thick on a mirror, with no reflection at its front, absorbs 13.4. With only the radiative loss of a perfect absorber with that gap, a film's efficiency would be 21.2%.", "The remaining notes are on the crystal's structure and ground state.", "Another structure of this formula, one from the Materials Project in space group P4mm, lies 59 meV per atom below the crystal."]}, "run_times": {"this_property": ["HSE06 single point with band energies (20 atoms, 32 k-points, bands at 2 k-points, spin-polarised): 92 s on 16 vCPUs (AMD EPYC).", "r²SCAN+U single point with independent-particle optics, 2 runs (20 atoms, 180 k-points, spin-polarised): 79 s (1 k-point for the optics, 46 empty bands) and 13 min (74 empty bands) on 16 vCPUs.", "Together these used 4.1 vCPU-hours."]}}